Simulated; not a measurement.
{"series": "on bare Au(111): WL₆ dissociates at its bond to L", "what_changes": "the ligand L", "about": "These values are gathered from the members' own records, and the series may have further members that aren't given here. A pair of members is compared in the methods that have both. The methods disagree on it if two put it in opposite orders, each by more than any stated margin, and it's otherwise too close to tell if one is within that margin. Signs are counted likewise. A percentage is null where the mean size is within the margin. Agreement between methods doesn't show that they're right.", "quantities": [{"quantity": "the barrier from the lowest earlier minimum on the surface to the saddle, in eV", "methods_and_checks": ["Plane-wave PAW DFT on slabs in the DFT code, with no zero-point terms. A learned potential proposed the structures, r²SCAN+rVV10 converged them, and any other method is a single point on those. This sort of step missed our check against measurements. Against 10 barriers from the gas to the dissociation of H₂, CH₄ and NH₃ on elemental metals, derived from experiments, r²SCAN+rVV10 was off by 0.34 eV on average (55% of their mean size), and too low in 9. Of 24 differences over 0.3 eV between those cases, r²SCAN+rVV10 had the right sign in 24, and was off by 0.26 eV (35%) on average. Most of the references are for a rigid face, where ours relaxes. That of H₂ on Ru is on the way in from the gas, where ours is a later saddle. No precursor was checked. RPBE has no dispersion term, so can put a state that dispersion binds, as it does a large adsorbed molecule, far too high. The methods' agreement is therefore also counted without it."], "members": [{"member": "CO", "note": "Its own record lists a doubt.", "r²SCAN+rVV10": 0.64, "rev-vdW-DF2": 0.82, "RPBE": 1.88}, {"member": "F", "note": "Its own record lists a doubt.", "r²SCAN+rVV10": 2.0, "rev-vdW-DF2": 2.27, "RPBE": 2.9}], "agreement": {"margin": 0.03, "all methods but RPBE": {"on_each_member's_sign": {"agree": 2, "disagree": 0}, "on_each_pair's_order": {"agree": 1, "disagree": 0}}, "all methods": {"on_each_member's_sign": {"agree": 2, "disagree": 0}, "on_each_pair's_order": {"agree": 1, "disagree": 0}}, "rev-vdW-DF2 against r²SCAN+rVV10": {"on_each_member's_sign": {"agree": 2, "disagree": 0}, "on_each_pair's_order": {"agree": 1, "disagree": 0}, "mean_difference": 0.225, "mean_absolute_difference_as_percent_of_the_mean_size": 17.0, "mean_absolute_difference_in_changes_between_members_as_percent_of_their_mean_size": 6.6}, "RPBE against r²SCAN+rVV10": {"on_each_member's_sign": {"agree": 2, "disagree": 0}, "on_each_pair's_order": {"agree": 1, "disagree": 0}, "mean_difference": 1.07, "mean_absolute_difference_as_percent_of_the_mean_size": 81.1, "mean_absolute_difference_in_changes_between_members_as_percent_of_their_mean_size": 25.0}}}, {"quantity": "the largest rise on the whole way from the reactants to the products, any desorption included, in eV", "methods_and_checks": ["Plane-wave PAW DFT on slabs in the DFT code, with no zero-point terms. A learned potential proposed the structures, r²SCAN+rVV10 converged them, and any other method is a single point on those. This sort of step missed our check against measurements. Against 10 barriers from the gas to the dissociation of H₂, CH₄ and NH₃ on elemental metals, derived from experiments, r²SCAN+rVV10 was off by 0.34 eV on average (55% of their mean size), and too low in 9. Of 24 differences over 0.3 eV between those cases, r²SCAN+rVV10 had the right sign in 24, and was off by 0.26 eV (35%) on average. Most of the references are for a rigid face, where ours relaxes. That of H₂ on Ru is on the way in from the gas, where ours is a later saddle. No precursor was checked. RPBE has no dispersion term, so can put a state that dispersion binds, as it does a large adsorbed molecule, far too high. The methods' agreement is therefore also counted without it."], "members": [{"member": "CO", "note": "Its own record lists a doubt.", "r²SCAN+rVV10": 0.64, "rev-vdW-DF2": 0.82, "RPBE": 2.27}, {"member": "F", "note": "Its own record lists a doubt.", "r²SCAN+rVV10": 2.0, "rev-vdW-DF2": 2.27, "RPBE": 3.14}], "agreement": {"margin": 0.03, "all methods but RPBE": {"on_each_member's_sign": {"agree": 2, "disagree": 0}, "on_each_pair's_order": {"agree": 1, "disagree": 0}}, "all methods": {"on_each_member's_sign": {"agree": 2, "disagree": 0}, "on_each_pair's_order": {"agree": 1, "disagree": 0}}, "rev-vdW-DF2 against r²SCAN+rVV10": {"on_each_member's_sign": {"agree": 2, "disagree": 0}, "on_each_pair's_order": {"agree": 1, "disagree": 0}, "mean_difference": 0.225, "mean_absolute_difference_as_percent_of_the_mean_size": 17.0, "mean_absolute_difference_in_changes_between_members_as_percent_of_their_mean_size": 6.6}, "RPBE against r²SCAN+rVV10": {"on_each_member's_sign": {"agree": 2, "disagree": 0}, "on_each_pair's_order": {"agree": 1, "disagree": 0}, "mean_difference": 1.39, "mean_absolute_difference_as_percent_of_the_mean_size": 104.9, "mean_absolute_difference_in_changes_between_members_as_percent_of_their_mean_size": 36.0}}}, {"quantity": "the saddle's energy from the gas, in eV", "methods_and_checks": ["Plane-wave PAW DFT on slabs in the DFT code, with no zero-point terms. A learned potential proposed the structures, r²SCAN+rVV10 converged them, and any other method is a single point on those. This sort of step missed our check against measurements. Against 10 barriers from the gas to the dissociation of H₂, CH₄ and NH₃ on elemental metals, derived from experiments, r²SCAN+rVV10 was off by 0.34 eV on average (55% of their mean size), and too low in 9. Of 24 differences over 0.3 eV between those cases, r²SCAN+rVV10 had the right sign in 24, and was off by 0.26 eV (35%) on average. Most of the references are for a rigid face, where ours relaxes. That of H₂ on Ru is on the way in from the gas, where ours is a later saddle. No precursor was checked. RPBE has no dispersion term, so can put a state that dispersion binds, as it does a large adsorbed molecule, far too high. The methods' agreement is therefore also counted without it."], "members": [{"member": "CO", "note": "Its own record lists a doubt.", "r²SCAN+rVV10": 0.13, "rev-vdW-DF2": 0.51, "RPBE": 2.27}, {"member": "F", "note": "Its own record lists a doubt.", "r²SCAN+rVV10": 1.59, "rev-vdW-DF2": 2.03, "RPBE": 3.14}], "agreement": {"margin": 0.03, "all methods but RPBE": {"on_each_member's_sign": {"agree": 2, "disagree": 0}, "on_each_pair's_order": {"agree": 1, "disagree": 0}}, "all methods": {"on_each_member's_sign": {"agree": 2, "disagree": 0}, "on_each_pair's_order": {"agree": 1, "disagree": 0}}, "rev-vdW-DF2 against r²SCAN+rVV10": {"on_each_member's_sign": {"agree": 2, "disagree": 0}, "on_each_pair's_order": {"agree": 1, "disagree": 0}, "mean_difference": 0.41, "mean_absolute_difference_as_percent_of_the_mean_size": 47.7, "mean_absolute_difference_in_changes_between_members_as_percent_of_their_mean_size": 4.1}, "RPBE against r²SCAN+rVV10": {"on_each_member's_sign": {"agree": 2, "disagree": 0}, "on_each_pair's_order": {"agree": 1, "disagree": 0}, "mean_difference": 1.85, "mean_absolute_difference_as_percent_of_the_mean_size": 214.5, "mean_absolute_difference_in_changes_between_members_as_percent_of_their_mean_size": 40.4}}}, {"quantity": "the adsorption energy, in eV", "methods_and_checks": ["Plane-wave PAW DFT on slabs in the DFT code, with no zero-point terms. A learned potential proposed the structures, r²SCAN+rVV10 converged them, and any other method is a single point on those. This sort of step missed our check against measurements. Against 10 barriers from the gas to the dissociation of H₂, CH₄ and NH₃ on elemental metals, derived from experiments, r²SCAN+rVV10 was off by 0.34 eV on average (55% of their mean size), and too low in 9. Of 24 differences over 0.3 eV between those cases, r²SCAN+rVV10 had the right sign in 24, and was off by 0.26 eV (35%) on average. Most of the references are for a rigid face, where ours relaxes. That of H₂ on Ru is on the way in from the gas, where ours is a later saddle. No precursor was checked. RPBE has no dispersion term, so can put a state that dispersion binds, as it does a large adsorbed molecule, far too high. The methods' agreement is therefore also counted without it."], "members": [{"member": "CO", "note": "Its own record lists a doubt.", "r²SCAN+rVV10": -0.52, "rev-vdW-DF2": -0.31, "RPBE": 0.39}, {"member": "F", "note": "Its own record lists a doubt.", "r²SCAN+rVV10": -0.4, "rev-vdW-DF2": -0.24, "RPBE": 0.24}], "agreement": {"margin": 0.03, "all methods but RPBE": {"on_each_member's_sign": {"agree": 2, "disagree": 0}, "on_each_pair's_order": {"agree": 1, "disagree": 0}}, "all methods": {"on_each_member's_sign": {"agree": 0, "disagree": 2}, "on_each_pair's_order": {"agree": 0, "disagree": 1}}, "rev-vdW-DF2 against r²SCAN+rVV10": {"on_each_member's_sign": {"agree": 2, "disagree": 0}, "on_each_pair's_order": {"agree": 1, "disagree": 0}, "mean_difference": 0.185, "mean_absolute_difference_as_percent_of_the_mean_size": 40.2, "mean_absolute_difference_in_changes_between_members_as_percent_of_their_mean_size": 41.7}, "RPBE against r²SCAN+rVV10": {"on_each_member's_sign": {"agree": 0, "disagree": 2}, "on_each_pair's_order": {"agree": 0, "disagree": 1}, "mean_difference": 0.775, "mean_absolute_difference_as_percent_of_the_mean_size": 168.5, "mean_absolute_difference_in_changes_between_members_as_percent_of_their_mean_size": 225.0}}}, {"quantity": "the reaction energy, in eV", "methods_and_checks": ["Plane-wave PAW DFT on slabs in the DFT code, with no zero-point terms. A learned potential proposed the structures, r²SCAN+rVV10 converged them, and any other method is a single point on those. This sort of step missed our check against measurements. Against 10 barriers from the gas to the dissociation of H₂, CH₄ and NH₃ on elemental metals, derived from experiments, r²SCAN+rVV10 was off by 0.34 eV on average (55% of their mean size), and too low in 9. Of 24 differences over 0.3 eV between those cases, r²SCAN+rVV10 had the right sign in 24, and was off by 0.26 eV (35%) on average. Most of the references are for a rigid face, where ours relaxes. That of H₂ on Ru is on the way in from the gas, where ours is a later saddle. No precursor was checked. RPBE has no dispersion term, so can put a state that dispersion binds, as it does a large adsorbed molecule, far too high. The methods' agreement is therefore also counted without it."], "members": [{"member": "CO", "note": "Its own record lists a doubt.", "r²SCAN+rVV10": -0.93, "rev-vdW-DF2": -0.42, "RPBE": 1.46}, {"member": "F", "note": "Its own record lists a doubt.", "r²SCAN+rVV10": 1.53, "rev-vdW-DF2": 1.96, "RPBE": 3.05}], "agreement": {"margin": 0.03, "all methods but RPBE": {"on_each_member's_sign": {"agree": 2, "disagree": 0}, "on_each_pair's_order": {"agree": 1, "disagree": 0}}, "all methods": {"on_each_member's_sign": {"agree": 1, "disagree": 1}, "on_each_pair's_order": {"agree": 1, "disagree": 0}}, "rev-vdW-DF2 against r²SCAN+rVV10": {"on_each_member's_sign": {"agree": 2, "disagree": 0}, "on_each_pair's_order": {"agree": 1, "disagree": 0}, "mean_difference": 0.47, "mean_absolute_difference_as_percent_of_the_mean_size": 38.2, "mean_absolute_difference_in_changes_between_members_as_percent_of_their_mean_size": 3.3}, "RPBE against r²SCAN+rVV10": {"on_each_member's_sign": {"agree": 1, "disagree": 1}, "on_each_pair's_order": {"agree": 1, "disagree": 0}, "mean_difference": 1.96, "mean_absolute_difference_as_percent_of_the_mean_size": 158.9, "mean_absolute_difference_in_changes_between_members_as_percent_of_their_mean_size": 35.4}}}]}